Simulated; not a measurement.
{"formula": "V2ReRu", "space_group": "P4/mmm", "property": "optical response and colour of a metal", "method": {"name": "r²SCAN", "program": "dft", "known_error": "In our tests on 21 metals, its reflectance near 633 nm missed the measured one by 4 percentage points in the median, but by 19 to 28 in copper, TiN and AuAl₂, and in an earlier test by 38 in VN."}, "notes": ["The spectrum is that of independent particles, without local fields or spin–orbit coupling. The free electrons' damping isn't calculated, but taken as 0.1 eV. The transitions between bands are smeared by 0.1 eV, and their lifetimes, which would smooth peaks and dips, are left out.", "A reflectance is a flat surface's at normal incidence, and the colour is that of its mirror reflection in daylight. They and ε are means over polarisations. The film is free-standing and has that mean ε, and the sunlight is AM1.5G. The sphere is far smaller than the wavelength, and a value for a range is a mean over photon energy. The dip is the lowest clear local minimum from 390 to 750 nm, and its place is only rough.", "These are the figures of the magnetic order that is given, and can change much with that order. The plasma energy and colour can be far off if the moments are false.", "The lowest plasmon is taken as the first energy at which ε₁ rises through zero with an ε₂ under 2, or under 5 if that zero is sharp. The strongest peak of energy loss can lie far higher. Over 8 eV ε₁ often grazes zero, so the plasmon can be many eV wide, and another zero could have counted. Its energy hasn't been tested against measurement."], "caution": "The crystal's structure or ground state is in some doubt; see the notes after the results.", "values": {"unscreened_plasma_energy_of_free_electrons_eV": 5.34, "least_unscreened_plasma_energy_over_polarisations_eV": 4.96, "polarisation_of_plasmon_and_onset": "across c", "lowest_plasmon_eV": 11.84, "interband_onset_eV": null, "reflectance_percent": {"450 nm": 59, "550 nm": 59, "633 nm": 60, "650 nm": 61}, "permittivity_at_633_nm": {"ε1": 3.0, "ε2": 34}, "dip_in_reflectance": {"wavelength_nm": 560, "reflectance_percent": 59}, "interband_ε2": {"0.5 eV": 40, "0.75 eV": 57, "1 eV": 44, "1.25 eV": 37, "1.5 eV": 46, "2 eV": 33, "3 eV": 29, "5 eV": 15}, "colour_CIELAB": {"L*": 81, "a*": 1, "b*": 0, "C*": 1}, "sunlight_absorbed_by_an_opaque_piece_percent": 37, "daylight_through_a_10_nm_film_percent": 13, "width_of_hyperbolic_range_eV": 0.0, "absorption_of_a_small_sphere_in_water_um2_per_um3": {"400 to 700 nm": 8.0, "700 to 1350 nm": 3.2}, "mean_interband_ε2_from_800_to_2500_nm": 46}, "structure": {"cell": {"a": 3.005, "c": 6.025}, "sites": [["V", "2g", 0, 0, 0.247], ["Re", "1c", 0.5, 0.5, 0], ["Ru", "1d", 0.5, 0.5, 0.5]], "relaxed_in": "r²SCAN", "starting_structure": "a calculated one from the Open Quantum Materials Database"}, "ground_state": {"method": "r²SCAN", "program": "dft", "energy_above_hull_meV_per_atom": 5, "magnetic_order": "ferromagnetic", "kind_of_order_is_decided_in_this_method": false}, "notes_on_the_results": {"notes": ["The free electrons' plasma energy is 5.34 eV (5.5 across c and 5.0 along c). The plasmon is given for light polarised across c, where the crystal conducts best. That polarisation's ε₁ first rises through zero at 1.09 eV, but with an ε₂ of 42 that is too damped to count as a plasmon. The lowest zero that is sharp, or has little loss, is the plasmon at 11.84 eV.", "Up to 8 eV, the mean ε₂ of the transitions between bands has local peaks of 59 at 0.8 eV and 49 at 1.6 eV. For light polarised across c, the ε₂ of the transitions between bands is already over 1 at 0.3 eV, the lowest energy that is looked at, so no onset is given. A clear window, in which it stays under 1 just above the plasmon, is looked for only where the plasmon lies under 5 eV.", "The absorption of a small sphere of it in water has no strong, clear peak between 0.5 and 5 eV, but rises to 28 μm² per μm³ by 5 eV. The sphere's plasmon needs ε₁ near −3.5 and a small ε₂.", "From 3.04 eV to 3.57 eV, ε₁ is negative for one polarisation and positive for another, and that is the widest of several such stretches. But to count as hyperbolic it has to be larger in size than ε₂ in both, and no such range is 0.05 eV wide. Within that stretch it comes nearest at 3.40 eV, where ε is −2.7 + 27i across c and 2.5 + 29i along c.", "The remaining notes are on the crystal's structure and ground state.", "The magnetic order is undecided, since the lowest states are too close to rank with confidence. DFT often gives a metal weak moments that the real one lacks, so this one's may not be real."]}, "run_times": {"this_property": ["r²SCAN single point with independent-particle optics (4 atoms, 3,872 k-points, 968-point k-mesh for the optics, 69 bands, k·p interpolation between the k-points, spin-polarised): 1.8 min on 4 vCPUs (Intel Xeon)."]}}